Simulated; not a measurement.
{"formula": "K2Cu3Zn(PO4)3F", "space_group": "P2_1/m", "property": "magnetic ground state among collinear orders", "method": {"name": "r²SCAN", "program": "dft", "known_error": "On insulators without a U in our tests, it told rightly whether a magnet has a net moment or is an antiferromagnet in 124 of 135, missed measured ordered moments by 0.4 μB on average, and gave an order to 9 of 22 that really have none. Its competing phases and elements may have used any of our builds. Put on one zero, their energies agreed within 0.13 meV per atom in nine of ten, but about one magnetic run in fifty ended in another state."}, "notes": ["The moments are spins alone, and a site's is that within a sphere whose radius is about 0.4 of its atom's shortest bond.", "A label such as Cu1 counts that element's sites, in the structure's order."], "caution": "Some of these results are doubtful; see the notes after them.", "structure": {"cell": {"a": 4.885, "b": 14.414, "c": 7.898, "beta": 90.09}, "sites": [["K", "2a", 0, 0, 0], ["K", "2e", 0.0523, 0.25, 0.3642], ["Cu", "2c", 0, 0, 0.5], ["Cu", "4f", 0.4315, 0.637, 0.3555], ["Zn", "2e", 0.5315, 0.25, 0.0475], ["P", "2e", 0.0267, 0.25, 0.8226], ["P", "4f", 0.4977, 0.5669, 0.7045], ["O", "2e", 0.3452, 0.25, 0.8283], ["O", "2e", 0.9197, 0.25, 1.0061], ["O", "4f", 0.064, 0.662, 0.2726], ["O", "4f", 0.1916, 0.5768, 0.6594], ["O", "4f", 0.331, 0.0791, 0.4637], ["O", "4f", 0.4158, 0.1408, 0.1694], ["O", "4f", 0.4405, 0.5285, 0.2184], ["F", "2e", 0.5609, 0.25, 0.5124]], "relaxed_in": "r²SCAN", "starting_structure": "a measured one from the Crystallography Open Database"}, "values": {"magnetic_order": "antiferromagnetic", "kind_of_order_is_decided_in_this_method": true, "net_moment_μB_per_formula_unit": 0.0, "site_moments_μB": {"Cu1": [0.68, -0.68], "Cu2": [0.69, -0.69], "O3": [0.06, -0.06], "O4": [0.06, -0.06], "O7": [0.07, -0.07]}, "list_of_orders": [{"order": "spins opposed in all of the Cu1–Cu2 pairs at 3.12 Å, all of the Cu2–Cu2 pairs at 3.24 Å and all at 6.89 Å", "energy_meV_per_magnetic_atom": -13.4}, {"order": "the ground state's order (spins opposed in all of the Cu1–Cu2 pairs at 3.12 Å, all of the Cu2–Cu2 pairs at 3.24 Å and none at 6.89 Å)", "energy_meV_per_magnetic_atom": -13.4}, {"order": "spins opposed in none of the Cu1–Cu2 pairs at 3.12 Å, all of the Cu2–Cu2 pairs at 3.24 Å and all at 6.89 Å", "energy_meV_per_magnetic_atom": -12.5}, {"order": "parallel spins", "energy_meV_per_magnetic_atom": 0}]}, "ground_state": {"method": "r²SCAN", "program": "dft", "energy_above_hull_meV_per_atom": 0}, "notes_on_the_results": {"notes": ["By their coarse meshes of k-points, the list's energies can be several meV off.", "Spins are opposed in all of the Cu1–Cu2 pairs at 3.11 Å and in all of the Cu2–Cu2 pairs at 3.26 Å. The spins form alternating (010) layers, 2.0 to 3.3 Å apart.", "This is the lowest state found from 27 collinear starts. The list's distances and energies, per Cu, are from rougher runs with fewer k-points, on the structure relaxed from parallel spins. With the two compared states relaxed and with the full k-points, this state lies 14.2 meV per Cu below parallel spins. The list leaves out further states, from −12.5 up.", "Without a U, the gap in r²SCAN of a compound with moments on an open d shell can be several times too narrow."]}}